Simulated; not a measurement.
{"formula": "CaTe", "space_group": "Fm-3m", "property": "relaxed structure and ground state", "method": {"name": "vdW-DF-cx", "program": "VASP 6.6.1", "in_general": "The crystal is relaxed with density functional theory in VASP, a plane-wave PAW code, using vdW-DF-cx, a nonlocal van der Waals functional, with spin. DFT starts from a learned potential's guess (PET-MAD or PET-OMat) where that lies near the starting structure, and from the starting structure too where the guess goes far. A few collinear magnetic orders are tried wherever a moment survives, and the relaxation keeps the starting symmetry unless such an order lowers it. All this is at 0 K, for perfectly ordered crystals, without zero-point energy, spin–orbit coupling or a Hubbard U. VASP gives the energies, forces and stresses, and our own optimiser moves the atoms and the cell, with the stress corrected for the finite cutoff.", "caveats": ["Spin–orbit coupling, which is left out, may narrow this gap. In our tests on 257 tellurides, pooled over methods from PBE and r²SCAN to hybrids and G₀W₀, it took 0.2 eV off the gap in the median, and up to 0.6."]}, "structure": {"cell": {"a": 6.317}, "sites": [["Ca", "4a", 0, 0, 0], ["Te", "4b", 0.5, 0.5, 0.5]], "relaxed_in": "vdW-DF-cx", "starting_structure": "a measured one from the Crystallography Open Database", "before_relaxation": {"space_group": "Fm-3m", "cell": {"a": 6.345}, "sites": [["Ca", "4a", 0, 0, 0], ["Te", "4b", 0.5, 0.5, 0.5]]}}, "values": {"volume_Å3_per_atom": 31.51, "density_g_per_cm3": 4.42, "formation_energy_eV_per_atom": -1.704, "band_gap_eV": 1.45, "least_direct_gap_eV": 2.58, "magnetic_order": "none"}, "measured": ["Measured at an unlisted temperature: a = 6.345 Å (Wyckoff, Crystal Structures, volume 1, 1963; COD 9008608). The relaxed volume is 1.3% smaller."], "notes_on_the_results": {"notes": ["Relaxed CaTe: space group Fm-3m, 2 atoms in the primitive cell, 31.51 Å³ per atom, 4.42 g/cm³", "Neighbours: Ca has 6 Te at 3.16 Å [CaTe₆ octahedron]. Te has 6 Ca at 3.16 Å.", "Formation energy: −1.704 eV per atom, from fcc Ca (space group Fm-3m) and trigonal Te (space group P3_121).", "Magnetism: no moments survive from a start with parallel spins.", "Band gap (vdW-DF-cx): 1.45 eV, indirect, from Γ to X. The least direct gap is 2.58 eV, at X. Spin–orbit coupling, which is left out, may narrow this gap. In our tests on 257 tellurides, pooled over methods from PBE and r²SCAN to hybrids and G₀W₀, it took 0.2 eV off the gap in the median, and up to 0.6."]}, "run_times": {"this_calculation": ["VASP, vdW-DF-cx single point, 2 runs (2 atoms): 13 s (4×4×4 k-mesh, spin-polarised, light settings) and 14 s (7×7×7 k-mesh) on 16 vCPUs.", "The learned potential PET-OMat, finite-difference Hessian to precondition DFT's relaxation (2 atoms): 9 s on 4 vCPUs (AMD EPYC).", "VASP, vdW-DF-cx relaxation (2 atoms, 4×4×4 k-mesh, 3 steps): 30 s on 16 vCPUs (AMD EPYC).", "VASP, vdW-DF-cx single point with band energies (2 atoms, 5×5×5 k-mesh, bands at 91 k-points): 23 s on 16 vCPUs (AMD EPYC).", "Together these used 22 vCPU-minutes."]}}